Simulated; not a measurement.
{"reaction": "[WO₄]²⁻ + Cl⁻ + H₂O + H⁺ ⇌ [WO₂Cl(OH)₃]²⁻", "what": "Exchange of hydroxide, oxide or water for Cl⁻, and a proton, to give W(VI) with 1 × chloride, at a net charge of −2", "ligand": {"name": "chloride", "as_a_neutral_molecule": "HCl", "SMILES_without_its_movable_protons,_and_with_its_donors_numbered": "[Cl-:1]"}, "about": "An equilibrium in water at 25 °C and infinite dilution, of the sort that decides what wet etches, cleans and polishes dissolve and keep in solution. A complex here has one central atom, and is given in its lowest form found, with whatever number of bound waters that has. Ions and ligands are crossed to fill series, so many of these species would really precipitate, polymerise or react further, or form too slowly to be seen, and none of that is considered.", "series": ["Exchange of hydroxide, oxide or water for Cl⁻, and a proton, to give M(VI) with 1 × chloride, at a net charge of −2", "Exchange of hydroxide, oxide or water for L, with a charge of −1, and a proton, to give W(VI) with 1 × L, at a net charge of −2", "Exchange of hydroxide, oxide or water for Cl⁻, and a proton, to give W(VI) with n × chloride, at a net charge of −2", "Exchange of hydroxide, oxide or water for Cl⁻, and a proton, to give W(VI) with 1 × chloride, at a net charge of q"], "method": {"solvent": "There are two models of the water, both inside a continuum. The fuller one gives each solute 12 explicit outer waters, beyond any that are bound to its centre. The other has no outer waters. The continuum has no hydrogen bonds, and hydrates small or highly charged ions too weakly, so without outer waters a reaction that neutralises charge is often too favourable by many powers of ten.", "structures": "The learned potential OrbMol-v2, with a cheap continuum and corrections from DFT, searched the number of bound waters, the donors, the protons' places, the shape and the conformation. The lowest forms were then relaxed in B3LYP-D4 by PySCF, in C-PCM water with SMD's radii, with def2-SVP on H to F, def2-TZVP on heavier atoms (less the main groups' f functions), and diffuse functions on N, chalcogens and halogens. They were ranked by their free energy in ωB97M-V, the main method, less 8 kJ/mol for each bound water, which is our estimate of its gain from outer waters. The lowest was given outer waters, as were any close second and any likely form with one or two more bound waters, which may last only among outer ones. The lowest of those was then taken, by that method and the potential's vibrations, or by DFT's own where those were in doubt. It's used in every method. The model with no outer waters uses the form from which that cluster was begun, which needn't be its own lowest. Except under its clusters, a species is described below as it is with no outer waters.", "outer_waters": "The learned potential searched about 250 arrangements of the outer waters on that form, and B3LYP-D4 relaxed the whole of the likeliest cluster in which the solute keeps its protons and ligands. Its vibrations are from one-sided differences of DFT's forces, less the potential's estimate of their anharmonic error. A solute X has the chemical potential of X(H₂O)₁₂, less that of (H₂O)₁₂ at a twelfth of the liquid's concentration. One minimum so stands for the liquid's many arrangements. Bound waters may come off as it relaxes, which leaves more than 12 outer ones, and those further ones are subtracted at water's own chemical potential. The solute's conformation isn't searched again among the waters, so it may keep an inner hydrogen bond that they would really open. A free ligand, or an ion with only water's ligands, usually has the mean of two or three independent searches. Any CCSD(T) value with outer waters is ωB97M-V's, plus what CCSD(T) changes in the reaction without them, in which each proton is for this counted as H₃O⁺ less H₂O. There is none if a species has another form among the waters.", "free_energies": "All methods share the terms for nuclear motion: a rigid rotor with B3LYP-D4's unscaled harmonic vibrations, from differences of its forces, with Grimme's free-rotor entropy for modes under about 100 cm⁻¹. Small imaginary wavenumbers, which waters' nearly free turns often give, count as real. The terms include the spin's multiplicity and the symmetry number, which for a complex and its clusters is that of its donors on the nearest ideal polyhedron, halved if it's chiral and its ligand isn't. A linear complex has the whole molecule's, if that is larger. Other forms, conformers and orbital degeneracy aren't counted. Solutes are at 1 mol/L, and water is the pure liquid.", "stand_ins": "So it searched again, with a closed-shell element standing in for the centre, for the forms and outer waters of [WO₄]²⁻, and for the forms and outer waters of [WO₂Cl(OH)₃]²⁻. DFT relaxed both results with the real element, and the second was taken if it was clearly lower or a new form.", "energies": "Final energies are single points by PySCF, in the def2-TZVPD basis with density fitting, in SMD's continuum of water at 25 °C, with SMD18's radii for Br and I and at least 2 Å for each metal. Elements past Kr have def2's scalar-relativistic core potentials, and there is no other relativity, no spin–orbit coupling and no counterpoise correction. The second continuum is C-PCM, with 1.2 times the van der Waals radii (1.32 Å for H, and at least 2.4 Å for metals) and no surface tensions. The values in a vacuum are on the same structures. There most ions with two or more negative charges don't bind their last electrons, which only the basis holds in. CCSD(T) is a composite estimate of its basis limit in a vacuum, with ωB97M-V's solvation energy added: Hartree–Fock in quadruple zeta, MP2's correlation extrapolated from triple and quadruple zeta (both by PySCF), and Psi4's DLPNO-CCSD(T) less its local MP2 in triple zeta, with its normal cut-offs, but for a tight one on pairs and looser ones on triples. The bases are jun-cc-pV(n+d)Z for H, B to F and Al to Cl, cc-pwCVnZ for the d block, and aug-cc-pwCVnZ less its highest diffuse shell for the heavier p block, with core potentials from Cu on. The d block's outer cores and the heavier p block's d shells are correlated, and other cores are frozen. On 14 small reactions of ours, the local approximation was 0.014 eV (0.6% of their mean size) from canonical CCSD(T) on average, and at most 0.04 eV (3%), and bound every complex a little too weakly. The local approximation can err more for a metal's oxo ions than for other species. On seven such reactions it was within 0.04 eV of canonical CCSD(T) for four, and off by 1.0, 2.2 and 2.3 powers of ten for the rest, the last being for HMnO₄'s pKa with no outer waters, which it puts at −2.0 against the canonical −4.3 (about 50% off).", "water": "With outer waters, a water molecule's chemical potential is the step from (H₂O)₁₂ to (H₂O)₁₃, by the means of about 16 searches of each. Without them, it's that of one molecule in the continuum, at 55.34 mol/L.", "protons": "With outer waters, the proton's chemical potential is calculated, as the step from (H₂O)₁₂ to H⁺(H₂O)₁₂. Without them it isn't calculated: its hydration free energy is −1112.5 kJ/mol, which Tissandier and colleagues derived from measurements (as given by Kelly, Cramer and Truhlar, J. Phys. Chem. B 111, 408).", "properties": "Charges, spins and Wiberg's bond orders are of ωB97M-V's orbitals in SMD, in intrinsic atomic orbitals that are built on the free atoms' Hartree–Fock orbitals. The frontier levels are that calculation's too, where the lowest empty one is often a diffuse state, and the dipole is about the centre of mass.", "tests": "Of 464 species that were searched again with twice the starts, 13 came out over 14 kJ/mol lower with outer waters, which is 2.5 powers of ten in a constant, and 13 as much higher. The largest fall was 25 kJ/mol. Of 925 searches of outer waters on ions that had several, 1 ended over 25 kJ/mol above their middle one, or the lower of two. Such a stray is left out, but wouldn't be noticed in a complex with a ligand, which nearly always has only one. In 189 reactions with no outer waters, ωB97M-V/def2-QZVPPD was 2.9 kJ/mol from the main method on average (4.2% of their free energies' mean size). In 189 reactions with no outer waters, ωB97M-V by Psi4 was 0.9 kJ/mol from the main method on average (1.3% of their free energies' mean size).", "runs": "The runs below include those on rival forms, whose warnings needn't apply to the forms that are used."}, "no_value_with_outer_waters": "No cluster of [WO₂Cl(OH)₃]²⁻ lasted in DFT: in 5 attempts, a ligand came off the centre.", "results": [{"model": "with no outer waters", "equation": "[WO₄]²⁻ + Cl⁻ + H₂O + H⁺ ⇌ [WO₂Cl(OH)₃]²⁻", "known_error": "We found too few measured constants of this sort to check it. As a rough guide, this is the check of our binding constants. Against 553 binding constants that were measured, or follow from measured constants, ωB97M-V's values with no outer waters were 9.3 powers of ten off on average (185% of their mean size), with a mean error of +9.3.", "log₁₀ K of exchange": {"ωB97M-V": 3.4, "PBE0-D3(BJ)": 4.6, "r²SCAN-D4": 5.7, "LC-ωPBE-D3(BJ)": 5.6, "CCSD(T)": 4.1}, "agreement": "The 5 methods agree in sign, and span 2.3, or 68% of ωB97M-V's value. They share the structures and the model of the water, whose errors aren't in that spread.", "in_another_continuum": {"ωB97M-V in C-PCM": 5.7}}], "free_energy's_parts_kJ_per_mol": {"ωB97M-V energy in a vacuum": -1625.2, "ωB97M-V SMD solvation": 399.1, "the protons' cited hydration": 1112.5, "B3LYP-D4 nuclear motion, with spin and symmetry": 94.3, "total with no outer waters": -19.3}, "species": [{"species": "[WO₄]²⁻", "spin": "singlet", "coordination_number": 4, "shape": "tetrahedral", "bonds_to_the_centre": [{"donor": "O", "B3LYP-D4_lengths_Å": [1.795, 1.795, 1.795, 1.795], "ωB97M-V_bond_orders": [1.31, 1.31, 1.31, 1.31]}], "ωB97M-V_charges_e": {"W": 1.99, "O, on average": -1.0}, "ωB97M-V_levels_eV": {"highest filled": -9.658, "lowest empty": 1.085}, "ωB97M-V_dipole_D": 0.0, "ωB97M-V_SMD_solvation_energy_kJ_per_mol": -933.3, "CCSD_T1_diagnostic": 0.0237, "B3LYP-D4_zero_point_energy_kJ_per_mol": 28.0, "B3LYP-D4_symmetric_stretch_of_the_bonds_to_the_centre_cm⁻¹": 911, "symmetry_number": 12, "searched": {"relaxations by the learned potential": 528, "constitutions ranked by DFT": 23, "forms that DFT began to relax": 11}, "its_clusters_with_outer_waters": [{"hydrogen_bonds_given_to_the_outer_waters": 0, "hydrogen_bonds_taken_from_them": 8, "ωB97M-V_charge_on_them_e": -0.57, "B3LYP-D4_bonds_to_the_centre_Å": {"O": [1.791, 1.792, 1.795, 1.796]}, "ωB97M-V_chemical_potential_less_that_with_no_outer_waters_kJ_per_mol": -34.4}, {"hydrogen_bonds_given_to_the_outer_waters": 0, "hydrogen_bonds_taken_from_them": 8, "ωB97M-V_charge_on_them_e": -0.56, "B3LYP-D4_bonds_to_the_centre_Å": {"O": [1.782, 1.79, 1.794, 1.812]}, "ωB97M-V_chemical_potential_less_that_with_no_outer_waters_kJ_per_mol": -26.1}, {"hydrogen_bonds_given_to_the_outer_waters": 0, "hydrogen_bonds_taken_from_them": 9, "ωB97M-V_charge_on_them_e": -0.61, "B3LYP-D4_bonds_to_the_centre_Å": {"O": [1.78, 1.789, 1.802, 1.805]}, "ωB97M-V_chemical_potential_less_that_with_no_outer_waters_kJ_per_mol": -30.8}]}, {"species": "Cl⁻", "spin": "singlet", "ωB97M-V_most_negative_donor's_charge_e": -1.0, "ωB97M-V_levels_eV": {"highest filled": -8.9, "lowest empty": 2.17}, "ωB97M-V_dipole_D": 0.0, "ωB97M-V_SMD_solvation_energy_kJ_per_mol": -269.7, "CCSD_T1_diagnostic": 0.0066, "B3LYP-D4_zero_point_energy_kJ_per_mol": 0.0, "symmetry_number": 1, "its_clusters_with_outer_waters": [{"hydrogen_bonds_given_to_the_outer_waters": 0, "hydrogen_bonds_taken_from_them": 4, "ωB97M-V_charge_on_them_e": -0.25, "ωB97M-V_chemical_potential_less_that_with_no_outer_waters_kJ_per_mol": -32.2}, {"hydrogen_bonds_given_to_the_outer_waters": 0, "hydrogen_bonds_taken_from_them": 4, "ωB97M-V_charge_on_them_e": -0.27, "ωB97M-V_chemical_potential_less_that_with_no_outer_waters_kJ_per_mol": -30.5}, {"hydrogen_bonds_given_to_the_outer_waters": 0, "hydrogen_bonds_taken_from_them": 4, "ωB97M-V_charge_on_them_e": -0.26, "ωB97M-V_chemical_potential_less_that_with_no_outer_waters_kJ_per_mol": -31.9}]}, {"species": "[WO₂Cl(OH)₃]²⁻", "spin": "singlet", "coordination_number": 6, "shape": "distorted octahedral", "opposite_each_other": ["Cl and O", "O and OH", "OH and OH"], "bonds_to_the_centre": [{"donor": "Cl", "B3LYP-D4_lengths_Å": [2.899], "ωB97M-V_bond_orders": [0.21]}, {"donor": "O", "B3LYP-D4_lengths_Å": [1.744, 1.767], "ωB97M-V_bond_orders": [1.6, 1.52]}, {"donor": "OH", "B3LYP-D4_lengths_Å": [1.982, 1.994, 2.044], "ωB97M-V_bond_orders": [0.68, 0.67, 0.56]}], "ωB97M-V_charges_e": {"W": 2.02, "Cl": -0.8, "OH, on average": -0.54, "O, on average": -0.8}, "most_positive_proton": {"on": "O", "ωB97M-V_charge_e": 0.386, "B3LYP-D4_bond_length_Å": 0.969}, "ωB97M-V_levels_eV": {"highest filled": -9.392, "lowest empty": 0.913}, "ωB97M-V_dipole_D": 3.25, "ωB97M-V_SMD_solvation_energy_kJ_per_mol": -834.6, "CCSD_T1_diagnostic": 0.0213, "B3LYP-D4_zero_point_energy_kJ_per_mol": 120.1, "symmetry_number": 1, "searched": {"relaxations by the learned potential": 528, "constitutions ranked by DFT": 19, "forms that DFT began to relax": 13}, "other_forms": [{"form": "[WO₃Cl(OH)]²⁻", "spin": "singlet", "shape": "trigonal bipyramidal", "donors": {"Cl": 1, "OH": 1, "O": 3}, "free_energy_above_it_with_no_outer_waters_kJ_per_mol": {"ωB97M-V": 9.4, "PBE0-D3(BJ)": 5.0, "r²SCAN-D4": 12.1, "LC-ωPBE-D3(BJ)": 8.8}}], "B3LYP-D4_harmonic_wavenumbers_cm⁻¹": "85 126 143 154 207 227 247 269 298 325 337 372 422 464 524 569 683 740 794 846 927 3742 3778 3800", "B3LYP-D4_atoms_Å": "W 0.000 0.000 0.000; Cl -2.522 1.178 0.809; O 0.460 0.082 1.938; O -1.132 -1.577 0.642; O 1.313 -0.948 -0.647; O -1.098 -0.021 -1.650; O 0.544 1.676 -0.131; H 0.147 -0.703 2.410; H -1.958 0.409 -1.510; H -1.970 -1.296 1.040"}], "run_times": ["a search by a learned potential (OrbMol-v2, with a cheap continuum), with single points by B3LYP-D4 in C-PCM water in PySCF, 3 runs (3 to 14 atoms): 18 to 124 s each on 8 vCPUs (AMD EPYC).", "relaxation of the likeliest forms by B3LYP-D4 in C-PCM water, in PySCF, 5 runs (3 to 8 atoms): 17 to 74 s each on 4 vCPUs (AMD EPYC).", "a search by a learned potential (OrbMol-v2, with a cheap continuum), with single points and forces by B3LYP-D4 in C-PCM water in PySCF, 2 runs (13 to 14 atoms): 114 to 142 s each on 8 vCPUs (AMD EPYC, Intel Xeon).", "a search by a learned potential (OrbMol-v2, with a cheap continuum and a closed-shell stand-in for the centre), with single points by B3LYP-D4 in C-PCM water in PySCF, 2 runs (13 to 14 atoms): 41 to 92 s each on 8 vCPUs (AMD EPYC).", "a search by a learned potential (OrbMol-v2, with a cheap continuum and a closed-shell stand-in for the centre), with single points and forces by B3LYP-D4 in C-PCM water in PySCF, 2 runs (13 to 14 atoms): 140 to 165 s each on 8 vCPUs (AMD EPYC, Intel Xeon).", "vibrations by B3LYP-D4 in C-PCM water, in PySCF, 4 runs (3 to 10 atoms): 5 to 274 s each on 4 vCPUs (AMD EPYC).", "def2-TZVPD single points in PySCF, in four functionals in SMD water, and in ωB97M-V also in C-PCM and a vacuum, 5 runs (1 to 10 atoms): 9 to 242 s each on 4 vCPUs (AMD EPYC).", "a search for forms with more bound waters by a learned potential (OrbMol-v2, with a cheap continuum), with single points by B3LYP-D4 in C-PCM water in PySCF, 2 runs (11 to 13 atoms): 32 to 37 s each on 8 vCPUs (AMD EPYC).", "a search of outer waters by a learned potential (OrbMol-v2, with a cheap continuum), 7 runs (37 to 46 atoms): 419 to 826 s each on 32 vCPUs (AMD EPYC, Intel Xeon).", "relaxation with outer waters by B3LYP-D4 in C-PCM water, in PySCF, 11 runs (37 to 46 atoms): 310 to 1,615 s each on 16 vCPUs (AMD EPYC, Intel Xeon).", "a search of outer waters by a learned potential (OrbMol-v2, with a cheap continuum), with a closed-shell stand-in for the centre, 4 runs (41 to 46 atoms): 392 to 1,397 s each on 32 vCPUs (AMD EPYC, Intel Xeon).", "vibrations with outer waters by B3LYP-D4 in C-PCM water, in PySCF, 6 runs (37 to 41 atoms): 642 to 1,768 s each on 32 vCPUs (AMD EPYC).", "def2-TZVPD single points in PySCF, in three functionals in SMD water, 3 runs (41 atoms): 569 to 736 s each on 16 vCPUs (AMD EPYC, Intel Xeon).", "single point by B3LYP-D4 in C-PCM water, in PySCF (1 atoms): 11 s on 4 vCPUs (AMD EPYC).", "def2-TZVPD single points in PySCF, in three functionals in SMD water, 3 runs (37 atoms): 535 to 639 s each on 8 vCPUs (AMD EPYC, Intel Xeon).", "relaxation of the likeliest forms by B3LYP-D4 in C-PCM water, in PySCF, 3 runs (10 to 13 atoms): 45 to 248 s each on 8 vCPUs (AMD EPYC)."]}